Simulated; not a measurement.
{"material": "AuCu on AlN(10-10)", "family": "contacts to nitride semiconductors", "design": {"semiconductor": "AlN", "face": "(10-10)", "contact": "AuCu"}, "name": "AuCu on AlN(10-10)", "semiconductor": "AlN", "semiconductor_face": "(10-10)", "contact": "AuCu", "contact_structure": "relaxed from COD 9004223", "contact_space_group": "P4/mmm", "spin": "none, so any magnetic order is left out", "terminating_element": null, "segregated_element": null, "method": "Periodic cells of alternating semiconductor and contact, each with two interfaces and its own orientation of the contact, which takes the strain. The learned potential PET-MAD chose each cell's endings and arrangement. Our DFT code then relaxed all but the semiconductor's middle in r²SCAN (PAW, 480 eV). A barrier joins r²SCAN's Fermi level to the bulk's HSE06 band edges through the electrostatic potential in that middle, with spin–orbit coupling in the valence edge. It and the interface energy are means of the cell's two interfaces. The interface energy is against the bulk semiconductor and the strained contact, whose strain energy is the learned potential's, at the chemical potentials given, which are in the middle of any range that is left free, and against the pure element for any added atoms. That with no reservoir has each cell at the potentials that favour it least, of those that the two crystals allow. A relaxation has settled once its forces are under 0.12 eV/Å and the next step promises under 0.03 eV, or once they are under 0.35 eV/Å and two steps have gained under 0.03 eV.", "check_against_measurements": {"summary": "This method failed its comparison with measurements on such contacts. Against published electron barriers of 13 contacts on GaN and AlN, it was 1.16 eV off (root mean square), though studies of n-type and p-type layers differ by more than that among themselves. Within one study, the difference between two contacts was 1.00 eV off, which is worse than the 0.42 eV of predicting none. AlGaN₂, BN, most compounds and interface energies are unchecked. That comparison came before the search was made to favour stoichiometric faces, and a rerun of most of its cases was still worse than predicting none. The calculated gaps of GaN and AlN are 3.15 and 5.61 eV, against a measured 3.43 (Liu et al., MRS Proceedings) and 6.02 (Physical Review B 82, 075208, 2010). So these values are this method's, and aren't known to be a real contact's.", "properties": {}}, "notes": ["with one cell, the barrier is that of the arrangement found, and another search could give a different one", "every interface is clean and at 0 K; the search lets the outer 3 to 4 Å of each crystal mix, which for a reactive metal can take up most or all of the contact, as that may be only 11 Å thick", "the search is short and can miss the lowest arrangement, and the barriers have no image lowering or band bending", "the k-mesh is shifted to leave out the zone's centre, so states at a band's very edge aren't sampled; a negative barrier means that the Fermi level lies in the band, and its size is rough", "VASP supplied the band edges' small steps from the k-mesh to the true extrema, and the spin–orbit shift", "in choosing the cells, any more or less N than a stoichiometric face has was priced at whichever end of the semiconductor's range of chemical potentials favours it least"], "electron_barrier_eV": 3.19, "hole_barrier_eV": 2.42, "hse06_band_gap_eV": 5.61, "interface_energy_J_per_m2": 2.09, "interface_energy_with_no_reservoir_J_per_m2": 2.11, "values_are": "means over the cells", "cells_without_a_result": 0, "barrier_standard_error_eV": 0.27, "barrier_standard_error_is": "from the 0.27 eV by which such a contact's cells usually scatter", "chemical_potentials_against_the_elements_eV": {"Al": -1.63, "N": -1.63, "Au": -0.06, "Cu": -0.06}, "cells": [{"contact_face": "(100)", "contact_strains_percent": [4.7, -2.2], "area_angstrom2": 61.8, "formula": "Al72Au24Cu22N72", "electron_barrier_eV": 3.19, "hole_barrier_eV": 2.42, "interface_energy_J_per_m2": 2.09, "k_mesh": [4, 4, 1], "largest_force_eV_per_angstrom": 0.086, "relaxation_settled": true, "thickest_mixed_layer_angstrom": 0.0, "contact_atoms": 46, "contact_atoms_over_3.6_angstrom_from_the_semiconductors": 30, "structure_from_the_learned_potential": {"lattice_angstrom": [[3.106, 4.974, 0.0], [-9.318, 4.974, 0.0], [-3.1, 1.697, 35.967]], "species": ["Cu", "Cu", "Cu", "Cu", "Cu", "Cu", "Au", "Au", "Au", "Au", "Au", "Au", "Cu", "Cu", "Al", "Al", "N", "Al", "Al", "N", "N", "N", "Al", "N", "N", "N", "N", "Al", "Al", "Al", "Al", "Al", "Al", "N", "Al", "N", "N", "N", "N", "N", "N", "N", "Al", "Al", "Al", "Al", "Al", "N", "Al", "N", "Al", "N", "Al", "N", "Al", "N", "Al", "N", "Al", "N", "Al", "N", "Al", "N", "Al", "N", "Al", "N", "Al", "N", "Al", "N", "Al", "N", "Al", "N", "Al", "N", "Al", "N", "Al", "N", "Al", "N", "Al", "N", "Al", "N", "Al", "N", "Al", "N", "Al", "N", "Al", "N", "Al", "N", "Al", "N", "Al", "N", "Al", "N", "Al", "N", "Al", "N", "Al", "N", "Al", "N", "Al", "N", "Al", "N", "Al", "N", "Al", "N", "Al", "N", "Al", "N", "Al", "N", "Al", "Al", "Al", "Al", "N", "N", "N", "N", "N", "N", "N", "Al", "N", "Al", "Al", "Al", "Al", "Al", "Al", "N", "N", "N", "N", "Al", "N", "N", "N", "Al", "Al", "N", "Al", "Al", "Cu", "Cu", "Au", "Au", "Au", "Au", "Au", "Au", "Cu", "Cu", "Cu", "Cu", "Cu", "Cu", "Au", "Au", "Au", "Au", "Au", "Au", "Cu", "Cu", "Cu", "Cu", "Cu", "Cu", "Au", "Au", "Au", "Au", "Au", "Au"], "cartesian_positions_angstrom": [[-6.22, 8.413, -15.329], [-3.142, 6.844, -15.201], [-1.805, 2.633, -15.177], [-0.094, 5.278, -15.039], [-4.681, 3.868, -14.917], [-7.584, 6.362, -14.878], [-2.395, 4.812, -13.746], [-7.315, 4.142, -13.753], [-0.678, 0.498, -13.706], [-5.132, 5.912, -13.527], [0.164, 3.188, -13.46], [-3.262, 1.928, -13.104], [-6.537, 7.936, -12.995], [-2.843, 7.165, -12.805], [-3.11, 4.95, -11.182], [-6.204, 4.951, -11.187], [-3.121, 3.095, -11.158], [-0.005, 5.0, -11.165], [-6.22, 9.927, -11.16], [0.009, 3.152, -11.188], [-3.101, 8.078, -11.117], [-6.216, 8.084, -11.094], [-1.544, 2.521, -10.359], [-7.766, 5.593, -10.36], [-4.658, 5.574, -10.323], [1.557, 5.605, -10.334], [-1.564, 5.577, -10.308], [-4.659, 7.465, -10.312], [-7.778, 7.482, -10.325], [-1.552, 7.473, -10.286], [-7.764, 4.981, -8.519], [1.551, 4.983, -8.51], [-4.659, 4.979, -8.499], [-1.55, 3.081, -8.533], [-1.555, 4.973, -8.496], [-4.658, 8.06, -8.512], [1.541, 3.086, -8.519], [-4.655, 3.088, -8.497], [0.001, 0.6, -7.634], [-6.217, 5.578, -7.632], [0.001, 5.573, -7.626], [-3.107, 5.574, -7.62], [-3.099, 2.498, -7.618], [-0.004, 2.5, -7.621], [-6.216, 7.479, -7.622], [-3.108, 7.475, -7.612], [-3.106, 4.985, -5.821], [-3.103, 3.087, -5.828], [0.001, 4.985, -5.824], [-0.002, 3.086, -5.829], [-6.213, 4.988, -5.826], [-3.106, 8.064, -5.824], [0.001, 0.013, -5.827], [-6.213, 8.061, -5.829], [-4.659, 2.501, -4.931], [-1.553, 5.576, -4.931], [-1.553, 2.501, -4.931], [1.553, 5.576, -4.931], [-4.659, 7.475, -4.931], [-4.659, 5.576, -4.931], [1.553, 2.501, -4.931], [-7.765, 5.576, -4.931], [-1.553, 4.988, -3.138], [-1.553, 3.089, -3.138], [1.553, 4.988, -3.138], [1.553, 3.089, -3.138], [-4.659, 4.988, -3.138], [-4.659, 3.089, -3.138], [-7.765, 4.988, -3.138], [-4.659, 8.062, -3.138], [-3.106, 2.501, -2.242], [0.0, 5.576, -2.242], [0.0, 2.501, -2.242], [0.0, 0.602, -2.242], [-3.106, 7.475, -2.242], [-3.106, 5.576, -2.242], [-6.212, 7.475, -2.242], [-6.212, 5.576, -2.242], [0.0, 4.988, -0.448], [0.0, 3.089, -0.448], [0.0, 0.014, -0.448], [-6.212, 8.062, -0.448], [-3.106, 4.988, -0.448], [-3.106, 3.089, -0.448], [-6.212, 4.988, -0.448], [-3.106, 8.062, -0.448], [-1.553, 2.501, 0.448], [1.553, 5.576, 0.448], [1.553, 2.501, 0.448], [-7.765, 5.576, 0.448], [-4.659, 2.501, 0.448], [-1.553, 5.576, 0.448], [-4.659, 7.475, 0.448], [-4.659, 5.576, 0.448], [1.553, 4.988, 2.242], [1.553, 3.089, 2.242], [-7.765, 4.988, 2.242], [-4.659, 8.062, 2.242], [-1.553, 4.988, 2.242], [-1.553, 3.089, 2.242], [-4.659, 4.988, 2.242], [-4.659, 3.089, 2.242], [0.0, 2.501, 3.138], [0.0, 0.602, 3.138], [-6.212, 7.475, 3.138], [-6.212, 5.576, 3.138], [-3.106, 2.501, 3.138], [0.0, 5.576, 3.138], [-3.106, 7.475, 3.138], [-3.106, 5.576, 3.138], [0.0, 0.014, 4.931], [-6.212, 8.062, 4.931], [-6.212, 4.988, 4.931], [-3.106, 8.062, 4.931], [0.0, 4.988, 4.931], [0.0, 3.089, 4.931], [-3.106, 4.988, 4.931], [-3.106, 3.089, 4.931], [1.554, 2.5, 5.827], [-7.766, 5.576, 5.829], [-4.66, 7.476, 5.826], [-4.66, 5.578, 5.824], [-1.552, 2.5, 5.824], [1.551, 5.575, 5.829], [-4.659, 2.499, 5.822], [-1.551, 5.574, 5.828], [-4.658, 4.99, 7.612], [1.55, 4.99, 7.621], [-7.768, 4.994, 7.622], [-1.545, 4.988, 7.62], [-4.658, 3.089, 7.621], [-1.549, 3.089, 7.627], [1.556, 3.089, 7.632], [-4.661, 8.066, 7.63], [-0.01, 0.604, 8.518], [-3.102, 5.578, 8.498], [-6.209, 5.576, 8.512], [-3.105, 2.49, 8.499], [0.004, 5.572, 8.533], [0.001, 2.5, 8.511], [-3.104, 7.469, 8.5], [-6.209, 7.47, 8.515], [-3.103, 4.992, 10.29], [-6.224, 9.972, 10.324], [-6.209, 4.981, 10.312], [-3.112, 3.097, 10.311], [0.012, 3.123, 10.336], [-3.101, 8.065, 10.323], [-6.21, 8.083, 10.351], [0.014, 5.013, 10.36], [-7.767, 5.596, 11.099], [-4.653, 5.595, 11.123], [1.567, 5.645, 11.186], [-7.764, 7.439, 11.159], [-1.552, 2.518, 11.164], [-1.565, 5.591, 11.154], [-4.65, 7.444, 11.181], [-1.553, 7.443, 11.182], [-4.409, 4.75, 12.853], [-8.085, 5.43, 12.999], [-1.717, 4.439, 13.105], [-1.375, 0.738, 13.466], [-3.546, 8.392, 13.534], [0.839, 3.005, 13.698], [-5.812, 6.742, 13.683], [-3.928, 2.349, 13.737], [-6.152, 8.89, 14.95], [-3.095, 6.289, 14.849], [-1.627, 2.828, 15.046], [-0.211, 5.104, 15.156], [-4.655, 4.349, 15.237], [-7.849, 5.974, 15.313], [-1.01, 0.734, 16.442], [-6.972, 3.806, 16.422], [-3.924, 2.202, 16.607], [0.679, 3.128, 16.601], [-5.483, 6.46, 16.478], [-2.374, 4.694, 16.689], [-6.284, 8.554, 17.844], [-3.194, 6.772, 17.979], [-0.079, 5.12, 18.102], [-7.847, 5.917, 17.872], [-4.746, 4.358, 17.941], [-1.616, 2.73, 18.163], [-0.779, 0.616, 19.365], [-7.083, 3.875, 19.316], [-3.998, 2.308, 19.42], [0.834, 2.956, 19.47], [-5.596, 6.419, 19.336], [-2.52, 4.823, 19.631]]}, "structure_relaxed_in_r2scan": {"lattice_angstrom": [[3.106, 4.974, 0.0], [-9.318, 4.974, 0.0], [-3.038, 1.67, 36.001]], "species": ["Cu", "Cu", "Cu", "Cu", "Cu", "Cu", "Au", "Au", "Au", "Au", "Au", "Au", "Cu", "Cu", "Al", "Al", "N", "Al", "Al", "N", "N", "N", "Al", "N", "N", "N", "N", "Al", "Al", "Al", "Al", "Al", "Al", "N", "Al", "N", "N", "N", "N", "N", "N", "N", "Al", "Al", "Al", "Al", "Al", "N", "Al", "N", "Al", "N", "Al", "N", "Al", "N", "Al", "N", "Al", "N", "Al", "N", "Al", "N", "Al", "N", "Al", "N", "Al", "N", "Al", "N", "Al", "N", "Al", "N", "Al", "N", "Al", "N", "Al", "N", "Al", "N", "Al", "N", "Al", "N", "Al", "N", "Al", "N", "Al", "N", "Al", "N", "Al", "N", "Al", "N", "Al", "N", "Al", "N", "Al", "N", "Al", "N", "Al", "N", "Al", "N", "Al", "N", "Al", "N", "Al", "N", "Al", "N", "Al", "N", "Al", "N", "Al", "N", "Al", "Al", "Al", "Al", "N", "N", "N", "N", "N", "N", "N", "Al", "N", "Al", "Al", "Al", "Al", "Al", "Al", "N", "N", "N", "N", "Al", "N", "N", "N", "Al", "Al", "N", "Al", "Al", "Cu", "Cu", "Au", "Au", "Au", "Au", "Au", "Au", "Cu", "Cu", "Cu", "Cu", "Cu", "Cu", "Au", "Au", "Au", "Au", "Au", "Au", "Cu", "Cu", "Cu", "Cu", "Cu", "Cu", "Au", "Au", "Au", "Au", "Au", "Au"], "cartesian_positions_angstrom": [[-6.244, 8.457, -15.34], [-3.192, 6.879, -15.205], [-1.827, 2.678, -15.193], [-0.077, 5.336, -15.026], [-4.69, 3.808, -14.788], [-7.592, 6.471, -14.793], [-2.398, 4.862, -13.744], [-7.327, 4.19, -13.783], [-0.672, 0.551, -13.694], [-5.153, 5.959, -13.549], [0.121, 3.252, -13.428], [-3.221, 1.978, -13.066], [-6.537, 7.995, -12.991], [-2.862, 7.229, -12.83], [-3.102, 4.938, -11.19], [-6.202, 4.943, -11.217], [-3.119, 3.086, -11.116], [0.003, 5.015, -11.144], [-6.212, 9.941, -11.179], [0.014, 3.175, -11.158], [-3.093, 8.072, -11.1], [-6.214, 8.101, -11.086], [-1.533, 2.526, -10.342], [-7.755, 5.594, -10.368], [-4.656, 5.565, -10.335], [1.571, 5.612, -10.32], [-1.565, 5.573, -10.299], [-4.661, 7.462, -10.322], [-7.772, 7.487, -10.33], [-1.554, 7.468, -10.276], [-7.761, 4.978, -8.538], [1.557, 4.98, -8.515], [-4.659, 4.976, -8.514], [-1.546, 3.083, -8.516], [-1.554, 4.971, -8.497], [-4.657, 8.056, -8.514], [1.545, 3.085, -8.516], [-4.655, 3.085, -8.486], [0.008, 0.596, -7.636], [-6.215, 5.574, -7.638], [0.005, 5.572, -7.625], [-3.109, 5.572, -7.623], [-3.098, 2.498, -7.617], [0.002, 2.497, -7.62], [-6.214, 7.475, -7.628], [-3.11, 7.473, -7.614], [-3.107, 4.985, -5.824], [-3.103, 3.087, -5.826], [0.001, 4.985, -5.825], [-0.0, 3.086, -5.828], [-6.213, 4.988, -5.831], [-3.107, 8.063, -5.825], [0.002, 0.012, -5.83], [-6.213, 8.06, -5.831], [-4.659, 2.501, -4.931], [-1.553, 5.576, -4.931], [-1.553, 2.501, -4.931], [1.553, 5.576, -4.931], [-4.659, 7.475, -4.931], [-4.659, 5.576, -4.931], [1.553, 2.501, -4.931], [-7.765, 5.576, -4.931], [-1.553, 4.988, -3.138], [-1.553, 3.089, -3.138], [1.553, 4.988, -3.138], [1.553, 3.089, -3.138], [-4.659, 4.988, -3.138], [-4.659, 3.089, -3.138], [-7.765, 4.988, -3.138], [-4.659, 8.062, -3.138], [-3.106, 2.501, -2.242], [0.0, 5.576, -2.242], [0.0, 2.501, -2.242], [0.0, 0.602, -2.242], [-3.106, 7.475, -2.242], [-3.106, 5.576, -2.242], [-6.212, 7.475, -2.242], [-6.212, 5.576, -2.242], [0.0, 4.988, -0.448], [0.0, 3.089, -0.448], [0.0, 0.014, -0.448], [-6.212, 8.062, -0.448], [-3.106, 4.988, -0.448], [-3.106, 3.089, -0.448], [-6.212, 4.988, -0.448], [-3.106, 8.062, -0.448], [-1.553, 2.501, 0.448], [1.553, 5.576, 0.448], [1.553, 2.501, 0.448], [-7.765, 5.576, 0.448], [-4.659, 2.501, 0.448], [-1.553, 5.576, 0.448], [-4.659, 7.475, 0.448], [-4.659, 5.576, 0.448], [1.553, 4.988, 2.242], [1.553, 3.089, 2.242], [-7.765, 4.988, 2.242], [-4.659, 8.062, 2.242], [-1.553, 4.988, 2.242], [-1.553, 3.089, 2.242], [-4.659, 4.988, 2.242], [-4.659, 3.089, 2.242], [0.0, 2.501, 3.138], [0.0, 0.602, 3.138], [-6.212, 7.475, 3.138], [-6.212, 5.576, 3.138], [-3.106, 2.501, 3.138], [0.0, 5.576, 3.138], [-3.106, 7.475, 3.138], [-3.106, 5.576, 3.138], [0.0, 0.014, 4.931], [-6.212, 8.062, 4.931], [-6.212, 4.988, 4.931], [-3.106, 8.062, 4.931], [0.0, 4.988, 4.931], [0.0, 3.089, 4.931], [-3.106, 4.988, 4.931], [-3.106, 3.089, 4.931], [1.555, 2.5, 5.83], [-7.765, 5.574, 5.83], [-4.661, 7.476, 5.83], [-4.66, 5.578, 5.824], [-1.552, 2.5, 5.826], [1.553, 5.575, 5.826], [-4.66, 2.499, 5.824], [-1.551, 5.575, 5.825], [-4.665, 4.989, 7.614], [1.553, 4.988, 7.619], [-7.768, 4.992, 7.626], [-1.548, 4.988, 7.618], [-4.664, 3.088, 7.622], [-1.551, 3.089, 7.626], [1.558, 3.087, 7.633], [-4.664, 8.064, 7.635], [-0.008, 0.602, 8.514], [-3.108, 5.574, 8.487], [-6.213, 5.573, 8.515], [-3.11, 2.489, 8.499], [0.005, 5.573, 8.514], [0.002, 2.498, 8.512], [-3.109, 7.465, 8.51], [-6.211, 7.468, 8.533], [-3.114, 4.987, 10.279], [-6.225, 9.978, 10.327], [-6.217, 4.979, 10.323], [-3.125, 3.093, 10.302], [0.015, 3.13, 10.317], [-3.109, 8.058, 10.328], [-6.21, 8.085, 10.361], [0.017, 5.02, 10.34], [-7.773, 5.613, 11.093], [-4.653, 5.59, 11.109], [1.564, 5.67, 11.153], [-7.77, 7.454, 11.175], [-1.552, 2.536, 11.146], [-1.571, 5.581, 11.107], [-4.654, 7.438, 11.21], [-1.559, 7.43, 11.186], [-4.431, 4.805, 12.878], [-8.067, 5.453, 13.002], [-1.676, 4.476, 13.06], [-1.399, 0.729, 13.424], [-3.547, 8.398, 13.541], [0.821, 3.012, 13.679], [-5.829, 6.794, 13.693], [-3.93, 2.375, 13.724], [-6.152, 8.956, 14.944], [-3.087, 6.24, 14.788], [-1.603, 2.839, 14.998], [-0.211, 5.119, 15.147], [-4.66, 4.344, 15.251], [-7.838, 5.99, 15.323], [-1.034, 0.764, 16.465], [-6.964, 3.81, 16.45], [-3.896, 2.216, 16.617], [0.658, 3.138, 16.602], [-5.468, 6.457, 16.48], [-2.36, 4.697, 16.682], [-6.27, 8.564, 17.816], [-3.195, 6.765, 18.011], [-0.094, 5.115, 18.136], [-7.858, 5.918, 17.85], [-4.725, 4.377, 17.958], [-1.59, 2.754, 18.226], [-0.753, 0.606, 19.375], [-7.089, 3.889, 19.351], [-3.99, 2.317, 19.446], [0.871, 2.956, 19.485], [-5.639, 6.429, 19.362], [-2.486, 4.828, 19.654]]}}], "run_times": ["structure search with the learned potential PET-MAD (190 atoms): 623 s on 16 vCPUs (Intel Xeon).", "r²SCAN relaxation in our DFT code (190 atoms): 221 s on 16 vCPUs (AMD EPYC).", "r²SCAN single point in our DFT code (190 atoms): 726 s on 16 vCPUs (AMD EPYC)."]}